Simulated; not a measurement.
{"formula": "Fe2AlB2", "space_group": "Cmmm", "property": "Raman spectrum", "method": {"name": "harmonic modes at Γ, from force constants by displacements in r²SCAN", "program": "The DFT code, with our own scripts for the modes and their symmetries", "known_error": "In our tests on 8 metals, half of 23 measured Raman lines were met within 2.1%, but three were 13 to 15% off."}, "notes": ["The lines' areas aren't calculated.", "Scattering by magnons is left out.", "The k-points can move a metal's low modes far: in our tests a denser mesh raised one by half in one metal, and made a large imaginary one real in another.", "The remaining notes are on the crystal's structure and ground state.", "r²SCAN puts the magnetic metals Cr, Fe and Co too low in energy beside many of their compounds, so one that has been made can seem unstable, most of all where that element is among its competing phases.", "r²SCAN can give a metal moments that are too large, or that the real one lacks, and can choose the wrong order."], "caution": "Some of these results are doubtful; see the notes after them.", "structure": {"cell": {"a": 2.89, "b": 10.939, "c": 2.864}, "sites": [["Fe", "4i", 0, 0.1472, 0], ["Al", "2c", 0.5, 0, 0.5], ["B", "4j", 0, 0.2943, 0.5]], "relaxed_in": "r²SCAN", "starting_structure": "a measured one from the Crystallography Open Database"}, "values": {"lines_allowed_by_symmetry": 6, "strongest_line_cm-1": null, "strongest_line_percent_of_area": null, "strongest_line_efficiency_1e-9_per_cm_per_sr": null, "total_efficiency_1e-9_per_cm_per_sr": null, "lines": [{"frequency_cm-1": 219, "symmetry": "B3g", "kinetic_energy_and_motion": "Fe 99%"}, {"frequency_cm-1": 249, "symmetry": "B1g", "kinetic_energy_and_motion": "Fe 99%"}, {"frequency_cm-1": 319, "symmetry": "Ag", "kinetic_energy_and_motion": "Fe 100%"}, {"frequency_cm-1": 518, "symmetry": "B3g", "kinetic_energy_and_motion": "B 99%"}, {"frequency_cm-1": 713, "symmetry": "Ag", "kinetic_energy_and_motion": "B 100%; stretches B–B"}, {"frequency_cm-1": 903, "symmetry": "B1g", "kinetic_energy_and_motion": "B 99%; stretches B–B"}], "optical_modes_by_where_symmetry_allows_them": {"Raman": "2Ag + 2B1g + 2B3g", "infrared": "2B1u + 2B2u + 2B3u"}}, "ground_state": {"method": "r²SCAN", "program": "dft", "energy_above_hull_meV_per_atom": 5, "magnetic_order": "ferromagnetic"}, "notes_on_the_results": {"notes": ["In r²SCAN the crystal has no gap, so any laser would be in resonance.", "A separate calculation of its harmonic spectrum, by frozen waves, found no imaginary mode at its own wavevectors.", "The remaining notes are on the crystal's structure and ground state.", "The crystal lies 5 meV per atom above another structure of this formula, one from our own calculations in space group Pbam."]}, "run_times": {"this_property": ["r²SCAN finite-difference Γ-point phonons with their ground state (5 atoms, 1,944 k-points, spin-polarised): 2.2 min on 16 vCPUs (AMD EPYC)."]}}